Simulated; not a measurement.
{"formula": "Sb2TeS5", "space_group": "Cmcm", "property": "Raman spectrum", "method": {"name": "harmonic modes at Γ, from force constants by displacements in r²SCAN+rVV10, and Born charges and Raman tensors by perturbation theory in r²SCAN, with Placzek's formula for a powder's areas at 532 nm and 300 K, off resonance", "program": "The DFT code, with our own scripts for the modes, their symmetries and their areas", "known_error": "In our tests on 40 insulators, half of 110 measured Raman lines were met within 1.4%, and nine in ten within 7%; none of those crystals had an imaginary mode at Γ."}, "notes": ["Strongest means of largest area. Widths aren't calculated, and a narrow line may stand taller.", "A mode whose frequency is imaginary or zero has no Raman strength.", "Only a few kinds of bond are examined in naming a mode's motion, so it may also stretch others.", "A negative frequency is an imaginary one.", "Wavevectors q are in the reciprocal axes of the conventional cell. After ≡ comes the shortest equivalent one.", "The values leave out spin–orbit coupling.", "The remaining notes are on the crystal's structure and ground state.", "Without spin–orbit coupling, a narrow gap in r²SCAN+rVV10 of a compound of Sb, Te, Hg or Tl can be too wide as well as too narrow."], "caution": "Some of these results are doubtful; see the notes after them.", "values": {"lines_allowed_by_symmetry": 24, "strongest_line_cm-1": null, "strongest_line_percent_of_area": null, "strongest_line_efficiency_1e-9_per_cm_per_sr": null, "total_efficiency_1e-9_per_cm_per_sr": null, "lines": [{"frequency_cm-1": -194, "symmetry": "B1g", "area_percent_of_strongest": null, "kinetic_energy_and_motion": "S 75%, Te 24%; stretches Te–S"}, {"frequency_cm-1": 9, "symmetry": "B3g", "area_percent_of_strongest": null, "kinetic_energy_and_motion": "Sb 75%, Te 21%"}, {"frequency_cm-1": 40, "symmetry": "B2g", "area_percent_of_strongest": null, "kinetic_energy_and_motion": "Sb 91%"}, {"frequency_cm-1": 41, "symmetry": "B1g", "area_percent_of_strongest": null, "kinetic_energy_and_motion": "Sb 70%, Te 24%"}, {"frequency_cm-1": 54, "symmetry": "Ag", "area_percent_of_strongest": null, "kinetic_energy_and_motion": "Te 45%, Sb 43%"}, {"frequency_cm-1": 59, "symmetry": "B1g", "area_percent_of_strongest": null, "kinetic_energy_and_motion": "S 47%, Te 29%, Sb 23%"}, {"frequency_cm-1": 87, "symmetry": "B3g", "area_percent_of_strongest": null, "kinetic_energy_and_motion": "Sb 74%, S 22%"}, {"frequency_cm-1": 89, "symmetry": "B2g", "area_percent_of_strongest": null, "kinetic_energy_and_motion": "S 91%"}, {"frequency_cm-1": 89, "symmetry": "Ag", "area_percent_of_strongest": null, "kinetic_energy_and_motion": "Sb 54%, S 32%"}, {"frequency_cm-1": 99, "symmetry": "Ag", "area_percent_of_strongest": null, "kinetic_energy_and_motion": "Sb 68%, S 22%"}, {"frequency_cm-1": 99, "symmetry": "B1g", "area_percent_of_strongest": null, "kinetic_energy_and_motion": "S 72%, Te 22%"}, {"frequency_cm-1": 113, "symmetry": "B3g", "area_percent_of_strongest": null, "kinetic_energy_and_motion": "S 87%"}, {"frequency_cm-1": 124, "symmetry": "B3g", "area_percent_of_strongest": null, "kinetic_energy_and_motion": "S 39%, Te 39%, Sb 22%"}, {"frequency_cm-1": 133, "symmetry": "Ag", "area_percent_of_strongest": null, "kinetic_energy_and_motion": "S 84%"}, {"frequency_cm-1": 160, "symmetry": "B3g", "area_percent_of_strongest": null, "kinetic_energy_and_motion": "S 83%; stretches Sb–S"}, {"frequency_cm-1": 162, "symmetry": "Ag", "area_percent_of_strongest": null, "kinetic_energy_and_motion": "S 87%; stretches Sb–S"}, {"frequency_cm-1": 208, "symmetry": "B3g", "area_percent_of_strongest": null, "kinetic_energy_and_motion": "S 98%; stretches Sb–S"}, {"frequency_cm-1": 245, "symmetry": "Ag", "area_percent_of_strongest": null, "kinetic_energy_and_motion": "S 93%; stretches Sb–S"}, {"frequency_cm-1": 253, "symmetry": "B2g", "area_percent_of_strongest": null, "kinetic_energy_and_motion": "S 100%; stretches Sb–S"}, {"frequency_cm-1": 253, "symmetry": "B1g", "area_percent_of_strongest": null, "kinetic_energy_and_motion": "S 100%; stretches Sb–S"}, {"frequency_cm-1": 306, "symmetry": "Ag", "area_percent_of_strongest": null, "kinetic_energy_and_motion": "S 86%; stretches Sb–S"}, {"frequency_cm-1": 310, "symmetry": "B3g", "area_percent_of_strongest": null, "kinetic_energy_and_motion": "S 85%; stretches Sb–S"}, {"frequency_cm-1": 353, "symmetry": "B3g", "area_percent_of_strongest": null, "kinetic_energy_and_motion": "S 82%, Te 17%; stretches Te–S"}, {"frequency_cm-1": 359, "symmetry": "Ag", "area_percent_of_strongest": null, "kinetic_energy_and_motion": "S 84%; stretches Te–S"}], "optical_modes_by_where_symmetry_allows_them": {"Raman": "8Ag + 5B1g + 3B2g + 8B3g", "infrared": "7B1u + 7B2u + 4B3u", "neither Raman nor infrared": "3Au"}, "mean_electronic_permittivity": 16.13}, "structure": {"cell": {"a": 5.376, "b": 14.383, "c": 12.362}, "sites": [["Sb", "8f", 0, 0.1677, 0.0648], ["Te", "4c", 0, 0.8305, 0.25], ["S", "4c", 0, 0.289, 0.25], ["S", "8f", 0, 0.0589, 0.609], ["S", "8f", 0, 0.3082, 0.5488]], "relaxed_in": "r²SCAN+rVV10", "starting_structure": "a calculated one from the Alexandria database"}, "ground_state": {"method": "r²SCAN+rVV10", "program": "dft", "energy_above_hull_meV_per_atom": 120, "magnetic_order": "none"}, "notes_on_the_results": {"notes": ["Those differ slightly, which adds to the error of any difference between the runs, and can by itself fail a check.", "In r²SCAN+rVV10 the least direct gap is only 0.54 eV, under our limit of 0.7 eV, below which a response of third order depends strongly on the gap, and may not be converged. So the lines' areas are unsettled, and nothing that rests on them counts as a value.", "Its lines under 50 cm⁻¹ aren't counted among the strongest, in the shares or in the efficiencies. They lie close to the laser's own line, and their areas go nearly as the inverse square of an unsure frequency. As calculated, and in percent of the strongest line above 50 cm⁻¹, those areas are 35 at 9, under 1 at 40 and under 1 at 41 cm⁻¹.", "By the unsettled areas, the line of largest area above 50 cm⁻¹, at 133 cm⁻¹ and of symmetry Ag, has an efficiency of 917141 × 10⁻⁹ per cm and steradian, and 36% of the area of all the lines above 50 cm⁻¹. Together, they have 2538025 × 10⁻⁹ per cm and steradian.", "The line at 162 cm⁻¹ is 95% as strong as the strongest, so a small error could make them change places.", "In the vibration at 133 cm⁻¹, with the largest move of an atom taken as 0.1 Å, the first-order changes of length include −0.02 to +0.03 Å for Te–S (2.36 to 2.75 Å long) and −0.05 to +0.02 Å for Sb–S (2.46 to 2.88 Å long, and changing most at 2.88).", "For the three strongest lines above 50 cm⁻¹ by the unsettled areas, the sites with at least 15% of the kinetic energy are: S3 (48%) and S1 (30%) in the Ag line at 133 cm⁻¹; S1 (57%) and S3 (28%) in the Ag line at 162 cm⁻¹; Te (45%) and Sb (43%) in the Ag line at 54 cm⁻¹. An element's sites are numbered in the structure's order.", "With a least direct gap of only 0.54 eV in r²SCAN+rVV10, the Raman strengths are rough, and in our test a gap of 1.2 eV gave ZnO the wrong strongest line. They grow fast as a gap narrows, so any error in the gap shows in them, and a laser of 2.33 eV that is near the real gap, or above it, gives other strengths, by resonance.", "An imaginary frequency means that in r²SCAN+rVV10 the crystal would distort along that vibration. Moving the atoms along the vibration at 195i cm⁻¹ would lower the space group to Ama2.", "An imaginary mode, B3u at 195i cm⁻¹, isn't Raman-active, and so isn't among the lines.", "Its harmonic spectrum, by frozen waves, has a mode of 203i cm⁻¹ at the zone-boundary point q = (1, 0, 0) ≡ (0, 1, 0), so the crystal may distort at 0 K, and all of this is for the undistorted structure."]}, "run_times": {"this_property": ["r²SCAN+rVV10 finite-difference Γ-point phonons with their ground state (16 atoms, 80 k-points): 2.7 min on 16 vCPUs (AMD EPYC).", "r²SCAN DFPT permittivity and Born charges with their ground state (16 atoms, 80 k-points, 675-point k-mesh for the density and further k-points of its own for the field's response): 17 s on one H100 GPU.", "r²SCAN DFPT Raman tensors and χ⁽²⁾ with their ground state (16 atoms, 50 k-points, 864-point k-mesh for the field's response in a reduced basis): 98 min on 16 vCPUs (Intel Xeon).", "r²SCAN DFPT Raman tensors and χ⁽²⁾ with their ground state (16 atoms, 108 k-points, 1,280-point k-mesh for the density and further k-points of its own for the field's response): 25 min on 32 vCPUs (Intel Xeon).", "Together these used 40 vCPU-hours and 17 s of an H100."]}}